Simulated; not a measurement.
{"formula": "Zn3Co2Al4O12", "space_group": "C2/m", "property": "band gap", "method": {"name": "HSE06, without phonons or spin–orbit coupling, but for the values that name the coupling", "program": "dft", "known_error": "In our tests on eight compounds of Cr, Fe, Co or Ni without moments, HSE06's gap was always wider than the measured one, by 0.5 to 2.3 eV, about as much as it lay above plain r²SCAN's."}, "notes": ["Whether the gap is direct is left open, since the calculated cell is nearly 3 copies of a smaller one, whose bands it folds together.", "If this gap lies between the filled and the empty d levels of Co, HSE06 may overstate it, since in pyrite it sets such levels over 1 eV farther apart than GW does (Zhang and Jiang, 2021, Front. Chem. 9, 747972)."], "structure": {"cell": {"a": 18.954, "b": 5.699, "c": 8.071, "beta": 115.07}, "sites": [["Zn", "4i", 0.0837, 0, 0.7114], ["Zn", "4i", 0.2489, 0, 0.622], ["Zn", "4i", 0.4174, 0, 0.0456], ["Co", "2a", 0, 0, 0], ["Co", "2d", 0, 0.5, 0.5], ["Co", "4i", 0.3331, 0, 0.3334], ["Al", "4e", 0.25, 0.25, 0], ["Al", "4i", 0.1666, 0, 0.1664], ["Al", "8j", 0.0834, 0.2503, 0.3333], ["O", "4i", 0.0101, 0, 0.2481], ["O", "4i", 0.157, 0, 0.3928], ["O", "4i", 0.176, 0, 0.9399], ["O", "4i", 0.3233, 0, 0.0854], ["O", "4i", 0.343, 0, 0.5812], ["O", "4i", 0.4899, 0, 0.7274], ["O", "8j", 0.0842, 0.2234, 0.0986], ["O", "8j", 0.0834, 0.2762, 0.5679], ["O", "8j", 0.2489, 0.2234, 0.234]], "relaxed_in": "r²SCAN+U (U = 2.3 eV on Co)", "starting_structure": "a guess, made by putting other elements into another crystal's structure, and relaxing or resizing it with learned potentials"}, "values": {"band_gap_eV": 4.41, "gap_type": null, "least_direct_gap_eV": null, "band_gap_with_spin_orbit_eV": 4.4}, "ground_state": {"method": "r²SCAN+U", "program": "dft", "energy_above_hull_meV_per_atom": 0, "band_gap_eV": 3.03, "magnetic_order": "none"}, "notes_on_the_results": {"notes": ["The gap with spin–orbit coupling is HSE06's, less the 0.01 eV that the coupling takes from the gap in r²SCAN on this structure."]}, "run_times": {"this_property": ["HSE06 single point with band energies (42 atoms, 16 k-points, bands at 7 k-points): 54 s on 16 vCPUs (Intel Xeon).", "r²SCAN single point (42 atoms, 24 k-points): 25 s on 4 vCPUs (Intel Xeon).", "r²SCAN single point (42 atoms, 120 k-points): 18 s on 16 vCPUs (Intel Xeon).", "r²SCAN single point with band energies, 2 runs (42 atoms, 24 k-points): 25 s (bands at 41 k-points) and 36 s (bands at 74 k-points) on 16 vCPUs (Intel Xeon).", "r²SCAN+SOC single point with band energies (42 atoms, 24 k-points, with a search for the band edges over many further k-points): 33 s on 16 vCPUs (Intel Xeon).", "Together these used 46 vCPU-minutes.", "Of these, the runs added for a hybrid functional (methods run: HSE06) used 14 vCPU-minutes.", "Of these, the runs added for a study of the band edges with spin–orbit coupling (methods run: r²SCAN, r²SCAN+SOC) used 32 vCPU-minutes.", "A calculation may also rest on runs that weren't added for it."]}}